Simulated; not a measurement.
{"formula": "TaPd7", "space_group": "I4/mmm", "property": "optical response and colour of a metal", "method": {"name": "r²SCAN", "program": "dft", "known_error": "In our tests on 21 metals, its reflectance near 633 nm missed the measured one by 4 percentage points in the median, but by 19 to 28 in copper, TiN and AuAl₂, and in an earlier test by 38 in VN."}, "notes": ["The spectrum is that of independent particles, without local fields or spin–orbit coupling. The free electrons' damping isn't calculated, but taken as 0.1 eV. The transitions between bands are smeared by 0.1 eV, and their lifetimes, which would smooth peaks and dips, are left out.", "A reflectance is a flat surface's at normal incidence, and the colour is that of its mirror reflection in daylight. They and ε are means over polarisations. The film is free-standing and has that mean ε, and the sunlight is AM1.5G. The sphere is far smaller than the wavelength, and a value for a range is a mean over photon energy.", "The lowest plasmon is taken as the first energy at which ε₁ rises through zero with an ε₂ under 2, or under 5 if that zero is sharp. The strongest peak of energy loss can lie far higher. Over 8 eV ε₁ often grazes zero, so the plasmon can be many eV wide, and another zero could have counted. Its energy hasn't been tested against measurement."], "values": {"unscreened_plasma_energy_of_free_electrons_eV": 3.94, "least_unscreened_plasma_energy_over_polarisations_eV": 3.74, "polarisation_of_plasmon_and_onset": "none, as they are those of the mean ε", "lowest_plasmon_eV": 8.64, "interband_onset_eV": null, "reflectance_percent": {"450 nm": 58, "550 nm": 63, "633 nm": 67, "650 nm": 68}, "permittivity_at_633_nm": {"ε1": -10, "ε2": 30}, "interband_ε2": {"0.5 eV": 38, "0.75 eV": 48, "1 eV": 50, "1.25 eV": 56, "1.5 eV": 46, "2 eV": 29, "3 eV": 18, "5 eV": 6.0}, "plasmonic_quality_−ε1/ε2_at_633_nm": 0.34, "colour_CIELAB": {"L*": 84, "a*": 1, "b*": 4, "C*": 4}, "sunlight_absorbed_by_an_opaque_piece_percent": 35, "daylight_through_a_10_nm_film_percent": 16, "width_of_hyperbolic_range_eV": 0.0, "absorption_of_a_small_sphere_in_water_um2_per_um3": {"400 to 700 nm": 12, "700 to 1350 nm": 2.7}, "mean_interband_ε2_from_800_to_2500_nm": 49}, "structure": {"cell": {"a": 3.951, "c": 15.467}, "sites": [["Ta", "2a", 0, 0, 0], ["Pd", "2b", 0, 0, 0.5], ["Pd", "4e", 0, 0, 0.2518], ["Pd", "8g", 0, 0.5, 0.1208]], "relaxed_in": "r²SCAN", "starting_structure": "a calculated one from the Alexandria database"}, "ground_state": {"method": "r²SCAN", "program": "dft", "energy_above_hull_meV_per_atom": 20, "magnetic_order": "none"}, "notes_on_the_results": {"notes": ["The free electrons' plasma energy is 3.94 eV (4.0 across c and 3.7 along c). The mean ε₁ first rises through zero at 0.55 eV, but with an ε₂ of 47 that is too damped to count as a plasmon. The lowest zero that is sharp, or has little loss, is the plasmon at 8.64 eV.", "Up to 8 eV, the mean ε₂ of the transitions between bands has a local peak of 57 at 1.2 eV. It is already over 1 at 0.3 eV, the lowest energy that is looked at, so no onset is given. A clear window, in which it stays under 1 just above the plasmon, is looked for only where the plasmon lies under 5 eV.", "At 633 nm, depending on the polarisation, it reflects 68% across c and 65% along c, a contrast of 3 points.", "The absorption of a small sphere of it in water has no strong, clear peak between 0.5 and 5 eV, but rises to 89 μm² per μm³ by 5 eV. The sphere's plasmon needs ε₁ near −3.5 and a small ε₂.", "From 1.23 eV to 1.60 eV, ε₁ is negative for one polarisation and positive for another. But to count as hyperbolic it has to be larger in size than ε₂ in both, and no such range is 0.05 eV wide. Within that stretch it comes nearest at 1.40 eV, where ε is −3.1 + 45i across c and 7.9 + 62i along c."]}, "run_times": {"this_property": ["r²SCAN single point with independent-particle optics (8 atoms, 512 k-points, 78 empty bands): 12 min on 4 vCPUs (AMD EPYC)."]}}